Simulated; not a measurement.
{"formula": "LaYMn2Si4", "space_group": "Pm", "property": "orbital make-up of the electronic states", "method": {"name": "r²SCAN, with Löwdin's projections of the states", "program": "our DFT code", "known_error": "In our tests on 61 crystals, our DFT code and VASP agreed within 0.05 eV on a centre and 1 point on a share nine times in ten, but another choice of orbitals often changes a share by 10 to 60% of itself, and typically moves a centre by 0.1 eV, or by 0.3 for an early metal's d and 0.7 for a metal's p."}, "notes": ["Our DFT code projects the states on free atoms' orbitals, made orthogonal by Löwdin's method, and our own script averages over energy, so counts and shares are approximate.", "A shell's centre is the mean energy of the middle 80% of its filled states, over all its element's atoms, and its marks are the means around their 10% and 90% points. Its count includes its share of the bonds, so a formally empty shell has one too.", "Energies are from the Fermi level, and states are counted down to −12 eV, or −17 for La 5d, Y 4d and Si 3p. A shell may have gaps between its marks, so its centre is a mean and needn't be a level. Weight in a distant band can pull a mark far out, and the centre too.", "Densities of states are of both spins, and are converged to about 5%, except beside narrow peaks and in dips. Those at the Fermi level are averaged over about 0.1 eV, so beside a steep edge they take in its tail.", "The rest of the states lies in shells that aren't named, such as most elements' outer s, or in no orbital, as between the atoms. Most metals' empty p shells aren't projected on, so their neighbours' counts and shares take in part of that weight.", "The d shells of La and Y are wide enough to take in part of the neighbours' states, so their weight in the filled states and at the Fermi level can be too high.", "The f shell of La is empty in the free atom, so its count is mixed in from other states, and its weight in the filled states and at the Fermi level depends much on the projection.", "The remaining notes are on the crystal's structure and ground state.", "r²SCAN can give a metal moments that are too large, or that the real one lacks, and can choose the wrong order."], "structure": {"cell": {"a": 4.568, "b": 3.883, "c": 8.445, "beta": 99.49}, "sites": [["La", "1a", 0, 0, 0], ["Y", "1b", 0.1234, 0.5, 0.391], ["Mn", "1a", 0.6688, 0, 0.5786], ["Mn", "1b", 0.4544, 0.5, 0.802], ["Si", "1a", 0.2026, 0, 0.6597], ["Si", "1a", 0.596, 0, 0.2875], ["Si", "1b", 0.5329, 0.5, 0.1133], ["Si", "1b", 0.9193, 0.5, 0.7163]], "relaxed_in": "r²SCAN", "starting_structure": "a calculated one from the Open Quantum Materials Database"}, "values": {"filled_shells": {"La 5d": {"electrons_per_atom": 2.4, "centre_eV": -2.68, "lower_mark_eV": -7.8, "upper_mark_eV": -0.4}, "La 4f": {"electrons_per_atom": 0.2, "centre_eV": -1.86, "lower_mark_eV": -5.5, "upper_mark_eV": -0.2}, "Y 4d": {"electrons_per_atom": 2.2, "centre_eV": -2.61, "lower_mark_eV": -7.8, "upper_mark_eV": -0.4}, "Mn 3d": {"electrons_per_atom": 5.8, "centre_eV": -2.52, "lower_mark_eV": -4.4, "upper_mark_eV": -0.7}, "Si 3p": {"electrons_per_atom": 3.0, "centre_eV": -3.58, "lower_mark_eV": -7.6, "upper_mark_eV": -1.3}}, "states_at_the_fermi_level_per_eV_per_atom": 0.43, "mean_states_per_eV_per_atom_in_ranges_from_the_fermi_level": {"−1.5 to 0 eV": 0.52, "−0.3 to 0 eV": 0.4, "0 to 0.3 eV": 0.45, "0 to 1.5 eV": 0.54}, "shares_at_the_fermi_level_percent": {"Mn 3d": 39, "Si 3p": 17, "La 5d": 15, "Y 4d": 15, "La 4f": 3, "the rest": 11}, "states_at_the_fermi_level_per_eV_per_atom_of_its_element": {"La 5d": 0.52, "La 4f": 0.087, "Y 4d": 0.52, "Mn 3d": 0.68, "Si 3p": 0.15}}, "ground_state": {"method": "r²SCAN", "program": "our DFT code", "energy_above_hull_meV_per_atom": 28, "magnetic_order": "antiferromagnetic"}, "notes_on_the_results": {"notes": ["Within 1.5 eV of the Fermi level the density of states, per eV and atom and averaged over about 0.1 eV, is highest (0.79) at the upper end of that range. Within 1.5 eV of the Fermi level it is lowest (0.38) at +0.50 eV."]}, "run_times": {"this_property": ["Our DFT code, r²SCAN single point with density of states (16 atoms, 180 k-points, 1,088-point k-mesh for the density of states, spin-polarised): 2.1 min on 16 vCPUs (AMD EPYC)."]}}